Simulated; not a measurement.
{"formula": "Rb3NpO4(OH)2·H2O", "space_group": "P2_1/c", "property": "Mössbauer parameters", "of": {"nucleus": "237Np"}, "method": {"name": "r²SCAN", "program": "dft", "known_error": "In our tests its isomer shifts missed 6 measured ones by 6 mm/s on average, of a range of 92."}, "notes": ["The parameters are for atoms at rest. They are calculated with harder PAW data than usual. Velocities are for the γ ray of 59.54 keV. The coupling is eQVzz, for the ground level's tabulated quadrupole moment Q of +3886 mb (Stone, IAEA, INDC(NDS)-0833, 2021).", "The isomer shift is against NpAl₂, from the density at the nucleus by a straight line that is fitted to the measured shifts of 6 sites. So few sites, of which only one is in a metal, make the known error itself unsure. The one of Np(VI) was missed by 16 mm/s when it was left out of the fit. We haven't compared this nucleus's calculated couplings with measured ones.", "Spin–orbit coupling is left out, which can move the gradients at and beside Np. In our tests it moved some heavy elements' by next to nothing, and Bi's in Bi₂Se₃ by over half.", "The remaining notes are on the crystal's structure and ground state.", "Where empty 5f levels set the gap, that in r²SCAN can be far narrower than a hybrid functional's, and we haven't tested it against measurement.", "With spin–orbit coupling a gap in r²SCAN is usually too narrow, so it needn't be nearer the real one than the gap without."], "caution": "The crystal's structure or ground state is in some doubt; see the notes after the results.", "structure": {"cell": {"a": 6.446, "b": 11.266, "c": 13.562, "beta": 116.89}, "sites": [["Rb", "4e", 0.0098, 0.2196, 0.2432], ["Rb", "4e", 0.2602, 0.6222, 0.0534], ["Rb", "4e", 0.4607, 0.54, 0.6324], ["Np", "4e", 0.3719, 0.2058, 0.592], ["O", "4e", 0.0482, 0.1652, 0.0098], ["O", "4e", 0.0591, 0.0197, 0.8615], ["O", "4e", 0.1991, 0.1096, 0.6418], ["O", "4e", 0.2593, 0.1162, 0.4588], ["O", "4e", 0.3131, 0.5739, 0.8244], ["O", "4e", 0.4578, 0.6967, 0.4581], ["O", "4e", 0.4904, 0.2089, 0.227], ["H", "4e", 0.0132, 0.1111, 0.0559], ["H", "4e", 0.0816, 0.5409, 0.7084], ["H", "4e", 0.0594, 0.0776, 0.9181], ["H", "4e", 0.2967, 0.513, 0.871]], "relaxed_in": "r²SCAN", "starting_structure": "a calculated one from the Materials Project"}, "values": {"sites": {"Np": {"isomer_shift_mm_per_s": -78, "quadrupole_coupling_mm_per_s": -133.87, "Vzz_1e21_V_per_m2": -68.4, "asymmetry": 0.09, "Vzz_axis": "at 89° to its shortest bond (to O)"}}}, "ground_state": {"method": "r²SCAN", "program": "dft", "energy_above_hull_meV_per_atom": 0, "magnetic_order": "none"}, "notes_on_the_results": {"notes": ["The remaining notes are on the crystal's structure and ground state.", "The ground state's band edges weren't searched for again with spin–orbit coupling, so its gap with that may be too wide."]}, "run_times": {"this_property": ["r²SCAN single point with electric field gradients (60 atoms, 54 k-points, 800 eV cutoff): 2.1 min on 16 vCPUs (AMD EPYC)."]}}